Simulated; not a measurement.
{"formula": "NbO2I", "space_group": "Pnma", "property": "band gap under pressure", "method": {"name": "r²SCAN+rVV10, from cells of slightly less and more volume with the shape and atoms relaxed, at 0 K", "program": "dft", "known_error": "In our tests of r²SCAN on nine mostly stiff crystals without moments, the gap's dE/d ln V was on average 1.0 eV from the measured one and its dE/dP 7 meV per GPa, though a soft crystal's error per GPa can be many times that."}, "notes": ["Its molecules, chains or layers are only weakly bound to one another, so the modulus, and any slope per GPa, is rough.", "The slopes leave out spin–orbit coupling, which can change them.", "The remaining notes are on the crystal's structure and ground state.", "The gap in r²SCAN+rVV10 is typically 20 to 30% too narrow, by our tests."], "caution": "Some of these results are doubtful; see the notes after them.", "values": {"gap_slope_with_pressure_meV_per_GPa": -60.4, "gap_slope_with_log_volume_eV": 2.1, "least_direct_gap_slope_with_log_volume_eV": null, "hydrostatic_bulk_modulus_GPa": 34.8}, "structure": {"cell": {"a": 20.953, "b": 3.763, "c": 3.917}, "sites": [["Nb", "4c", 0.0662, 0.25, 0.0473], ["O", "4c", 0.0723, 0.25, 0.5041], ["O", "4c", 0.4679, 0.25, 0.4948], ["I", "4c", 0.3251, 0.25, 0.4984]], "relaxed_in": "r²SCAN+rVV10", "starting_structure": "a calculated one from the Materials Project"}, "ground_state": {"method": "r²SCAN+rVV10", "program": "dft", "energy_above_hull_meV_per_atom": 0, "band_gap_eV": 1.1, "band_gap_with_spin_orbit_eV": 1.11, "magnetic_order": "none"}, "notes_on_the_results": {"notes": ["With 2% less and more volume (steps of 0.02 in ln V), and the shape and atoms relaxed, the pressure changes by +0.81 and −0.59 GPa, which is a bulk modulus of 34.8 GPa. Each 1% of volume changes a by 0.77%, b by 0.07% and c by 0.15%.", "The r²SCAN+rVV10 gap changes by −40 meV when squeezed and by +44 meV when stretched, so dE/d ln V is 2.10 eV and dE/dP is −60.4 meV per GPa.", "The least direct gap changes by −5 meV when squeezed and by +17 meV when stretched. Those make no single slope. The squeezed side alone gives a dE/d ln V of 0.27 eV and the stretched side 0.87, and neither counts as a result."]}, "run_times": {"this_property": ["r²SCAN+rVV10 relaxation in a fixed cell, 6 runs (16 atoms, 128 k-points): from 18 s (4 steps) to 32 s (6 steps) on 16 vCPUs (AMD EPYC), summing to 2.4 min.", "r²SCAN+rVV10 single point with band energies, 3 runs (16 atoms, 30 k-points, bands at 48 k-points): 7 to 10 s each on 16 vCPUs (AMD EPYC), summing to 26 s.", "Together these used 46 vCPU-minutes."]}}